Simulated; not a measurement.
{"material": "monolayer ZrSe₃ on WSi₂(110)", "family": "contacts to monolayer semiconductors", "design": {"channel": "ZrSe3", "contact": "WSi2", "face": null}, "system": "monolayer ZrSe₃ on WSi₂(110)", "channel": "ZrSe₃", "contact": "WSi₂", "contact_structure": "C11b", "contact_face": "(110)", "method": "One unstrained sheet on a slab of the contact, relaxed in r²SCAN+rVV10 by our DFT code, with 0.1 eV of Gaussian smearing, from a structure that the learned potential PET-MAD had chosen and relaxed. The free sheet's HSE06 band edges, with spin–orbit shifts from r²SCAN in VASP, are placed by the electrostatic potential at the sheet's innermost atoms. The values are the cells' weighted mean.", "check_against_measurements": {"summary": "Against published spectra of 18 monolayers on clean conductors (such as those of Bruix et al.), hole barriers were 0.20 eV off (root mean square, and 0.64 at worst), and the change from one channel to another 0.13 eV off, while three monolayer transistors' electron barriers (Xing et al. and Liu et al.) were 0.16 to 0.63 eV under the calculated ones. The change from one contact to another is much less sure: in those spectra it was 0.23 eV off, no better than predicting no change (0.20), and in devices, mostly of thicker flakes that were calculated as one sheet, it was 0.34 eV off against 0.42, a gain that rests on one laboratory's series, with only 5 of 14 large calculated changes measured at half their size or more. One more measured contact gave no result, as its relaxation didn't settle. A later comparison, with one spectrum each of MoSSe, WSSe, PtTe₂, phosphorene, arsenene and PbI₂ (such as that of Sakano et al.), was worse: their hole barriers were 0.38 eV off (0.73 for phosphorene), and a change of channel 0.41 eV, against 0.73 for predicting none. Beyond those, only the dichalcogenides of Mo and W, PtSe₂, InSe and GaSe were compared. The other properties, the metallic compounds and most of the other contacts weren't.", "properties": {"electron barrier": {"bar": "missed, with an error of 0.23 eV in a change of contact in spectra, against 0.20 for predicting no change, though it met the bar in devices and, over all the spectra, for a change of channel", "least_change_taken_as_resolved": "0.45 eV"}, "hole barrier": {"bar": "missed, with an error of 0.23 eV in a change of contact in spectra, against 0.20 for predicting no change, though it met the bar in devices and, over all the spectra, for a change of channel", "least_change_taken_as_resolved": "0.45 eV"}}, "failed": {"a barrier's change between two contacts, against spectra": "an error in a change of 0.23 eV, against a bar of 0.40 and 0.20 for predicting no change, though it beat that against devices"}}, "limits": "This is an ideal, clean and static contact to an undoped sheet, unlike a metal that is evaporated straight onto one. The free sheet's edges are moved rigidly, which leaves out the contact's screening of the gap and the mixing of their states. Barriers read from transistors can be far lower. Only pure Fe, Co and Ni have spin, and no charge density wave is looked for, though a contact's free top layer can relax into one. The sheet can shift one thin slab's work function by up to about 0.3 eV.", "caution": "Some of these results are doubtful; see the notes after them.", "definitions": "The electron barrier is the sheet's conduction edge less the Fermi level, and the hole barrier the Fermi level less its valence edge. The spacing is between the two facing planes of atoms. The work of separation parts the two without letting either relax.", "free_sheet": {"structure": "ZrSe₃ type", "lattice_A": [3.761, 5.448], "ionisation_energy_eV": 5.752, "electron_affinity_eV": 4.528}, "values": {"electron_barrier_eV": 0.293, "hole_barrier_eV": 0.931, "work_function_of_slab_underside_eV": 4.272, "vacuum_level_change_on_adding_sheet_eV": 0.624, "rigid_work_of_separation_J_per_m2": 1.609, "spacing_between_outer_planes_A": 2.725}, "cells": [{"contact_thickness": "4 planes", "contact_strains": [0.0301, -0.0351], "area_A2": 122.95, "weight": 0.5, "values": {"electron_barrier_eV": 0.293, "hole_barrier_eV": 0.931, "work_function_of_slab_underside_eV": 4.289, "vacuum_level_change_on_adding_sheet_eV": 0.606, "rigid_work_of_separation_J_per_m2": 1.58, "spacing_between_outer_planes_A": 2.725}, "largest_force_eV_per_A": 0.018, "structure_from_learned_potential": {"cell_A": [[-7.522, 0.0, 0.0], [-3.761, -16.345, 0.0], [0.0, 0.0, 29.939]], "symbols": ["Zr", "Zr", "Se", "Se", "Se", "Se", "Se", "Se", "Zr", "Zr", "Se", "Se", "Se", "Se", "Se", "Se", "Zr", "Zr", "Se", "Se", "Se", "Se", "Se", "Se", "Zr", "Zr", "Se", "Se", "Se", "Se", "Se", "Se", "Zr", "Zr", "Se", "Se", "Se", "Se", "Se", "Se", "Zr", "Zr", "Se", "Se", "Se", "Se", "Se", "Se", "W", "W", "W", "W", "W", "W", "W", "Si", "Si", "Si", "Si", "Si", "Si", "Si", "Si", "Si", "Si", "Si", "Si", "Si", "Si", "W", "W", "W", "W", "W", "W", "W", "Si", "Si", "Si", "Si", "Si", "Si", "Si", "Si", "Si", "Si", "Si", "Si", "Si", "Si", "W", "W", "W", "W", "W", "W", "W", "Si", "Si", "Si", "Si", "Si", "Si", "Si", "Si", "Si", "Si", "Si", "Si", "Si", "Si", "W", "W", "W", "W", "W", "W", "W", "Si", "Si", "Si", "Si", "Si", "Si", "Si", "Si", "Si", "Si", "Si", "Si", "Si", "Si"], "positions_A": [[-15.12, -21.386, 21.081], [-13.252, -18.69, 17.825], [-15.112, -20.171, 16.345], [-13.221, -20.17, 22.655], [-15.116, -17.207, 16.35], [-13.227, -17.238, 22.621], [-15.111, -18.692, 19.854], [-13.274, -15.941, 19.066], [-15.123, -16.002, 21.073], [-13.242, -13.206, 18.277], [-15.112, -14.266, 16.412], [-13.23, -14.885, 22.724], [-15.15, -11.876, 16.909], [-13.245, -11.708, 22.928], [-15.13, -13.27, 20.236], [-13.247, -10.517, 19.326], [-11.36, -21.395, 21.036], [-9.453, -18.693, 17.846], [-11.34, -20.232, 16.393], [-9.497, -20.168, 22.652], [-11.34, -17.172, 16.388], [-9.501, -17.238, 22.619], [-11.36, -18.693, 19.824], [-9.449, -15.945, 19.063], [-11.363, -15.994, 21.028], [-9.508, -13.219, 18.275], [-11.384, -14.466, 16.739], [-9.496, -14.885, 22.722], [-11.355, -11.96, 16.496], [-9.491, -11.708, 22.928], [-11.368, -13.212, 20.235], [-9.488, -10.518, 19.326], [-11.367, -10.509, 21.315], [-9.48, -7.824, 18.276], [-11.384, -9.16, 16.909], [-9.483, -9.345, 22.939], [-11.352, -6.765, 16.412], [-9.466, -6.182, 22.705], [-11.368, -7.768, 20.234], [-9.512, -5.091, 19.07], [-7.606, -10.536, 21.315], [-5.742, -7.814, 18.273], [-7.595, -9.079, 16.497], [-5.729, -9.345, 22.939], [-7.619, -6.567, 16.745], [-5.733, -6.18, 22.705], [-7.606, -7.828, 20.232], [-5.683, -5.09, 19.069], [-7.523, -4.59, 13.842], [-3.762, -2.335, 14.017], [0.0, -0.075, 13.843], [-7.521, -9.319, 13.854], [-3.76, -6.974, 13.819], [-7.52, -14.041, 13.82], [-3.761, -11.695, 13.854], [-2.508, -4.708, 13.834], [-6.264, -2.335, 13.819], [-2.507, 0.037, 13.831], [-2.544, -9.344, 13.881], [-6.298, -6.997, 13.856], [-10.057, -14.014, 13.854], [-6.305, -11.67, 13.881], [-5.02, -4.708, 13.833], [-1.263, -2.333, 13.82], [-8.78, -16.305, 13.834], [-4.981, -9.341, 13.884], [-8.748, -6.997, 13.859], [-4.988, -14.012, 13.857], [-8.742, -11.668, 13.883], [-7.522, -2.335, 11.578], [-3.761, 0.0, 11.578], [-3.761, -14.01, 11.578], [-7.522, -7.005, 11.578], [-3.761, -4.67, 11.578], [-7.522, -11.675, 11.578], [-3.761, -9.34, 11.578], [-2.518, -2.335, 11.608], [-6.279, 0.0, 11.608], [-6.279, -14.01, 11.608], [-2.518, -7.005, 11.608], [-6.279, -4.67, 11.608], [-10.04, -11.675, 11.608], [-6.279, -9.34, 11.608], [-5.004, -2.335, 11.608], [-1.243, 0.0, 11.608], [-8.765, -14.01, 11.608], [-5.004, -7.005, 11.608], [-1.243, -4.67, 11.608], [-5.004, -11.675, 11.608], [-8.765, -9.34, 11.608], [0.0, 0.0, 9.359], [-7.522, -14.01, 9.359], [-3.761, -11.675, 9.359], [-7.522, -4.67, 9.359], [-3.761, -2.335, 9.359], [-7.522, -9.34, 9.359], [-3.761, -7.005, 9.359], [-6.279, -16.345, 9.296], [-10.04, -14.01, 9.296], [-6.279, -11.675, 9.296], [-2.518, -4.67, 9.296], [-6.279, -2.335, 9.296], [-2.518, -9.34, 9.296], [-6.279, -7.005, 9.296], [-8.765, -16.345, 9.296], [-5.004, -14.01, 9.296], [-8.765, -11.675, 9.296], [-5.004, -4.67, 9.296], [-1.243, -2.335, 9.296], [-5.004, -9.34, 9.296], [-8.765, -7.005, 9.296], [-3.761, -14.01, 7.142], [-7.522, -11.675, 7.142], [-3.761, -9.34, 7.142], [-7.522, -2.335, 7.142], [-3.761, 0.0, 7.142], [-7.522, -7.005, 7.142], [-3.761, -4.67, 7.142], [-6.279, -14.01, 7.0], [-10.04, -11.675, 7.0], [-6.279, -9.34, 7.0], [-2.518, -2.335, 7.0], [-10.04, -16.345, 7.0], [-2.518, -7.005, 7.0], [-6.279, -4.67, 7.0], [-8.765, -14.01, 7.0], [-5.004, -11.675, 7.0], [-8.765, -9.34, 7.0], [-5.004, -2.335, 7.0], [-5.004, -16.345, 7.0], [-5.004, -7.005, 7.0], [-1.243, -4.67, 7.0]]}, "structure_after_dft": {"cell_A": [[-7.522, 0.0, 0.0], [-3.761, -16.345, 0.0], [0.0, 0.0, 29.939]], "symbols": ["Zr", "Zr", "Se", "Se", "Se", "Se", "Se", "Se", "Zr", "Zr", "Se", "Se", "Se", "Se", "Se", "Se", "Zr", "Zr", "Se", "Se", "Se", "Se", "Se", "Se", "Zr", "Zr", "Se", "Se", "Se", "Se", "Se", "Se", "Zr", "Zr", "Se", "Se", "Se", "Se", "Se", "Se", "Zr", "Zr", "Se", "Se", "Se", "Se", "Se", "Se", "W", "W", "W", "W", "W", "W", "W", "Si", "Si", "Si", "Si", "Si", "Si", "Si", "Si", "Si", "Si", "Si", "Si", "Si", "Si", "W", "W", "W", "W", "W", "W", "W", "Si", "Si", "Si", "Si", "Si", "Si", "Si", "Si", "Si", "Si", "Si", "Si", "Si", "Si", "W", "W", "W", "W", "W", "W", "W", "Si", "Si", "Si", "Si", "Si", "Si", "Si", "Si", "Si", "Si", "Si", "Si", "Si", "Si", "W", "W", "W", "W", "W", "W", "W", "Si", "Si", "Si", "Si", "Si", "Si", "Si", "Si", "Si", "Si", "Si", "Si", "Si", "Si"], "positions_A": [[-15.088, -21.36, 21.062], [-13.222, -18.681, 17.807], [-15.077, -20.174, 16.345], [-13.187, -20.153, 22.629], [-15.078, -17.189, 16.345], [-13.186, -17.21, 22.628], [-15.081, -18.682, 19.871], [-13.25, -15.944, 19.052], [-15.088, -16.003, 21.061], [-13.196, -13.189, 18.286], [-15.083, -14.245, 16.446], [-13.188, -14.853, 22.67], [-15.1, -11.845, 16.952], [-13.209, -11.692, 22.929], [-15.091, -13.267, 20.253], [-13.213, -10.508, 19.34], [-11.328, -21.371, 20.996], [-9.413, -18.682, 17.815], [-11.312, -20.272, 16.414], [-9.468, -20.153, 22.628], [-11.312, -17.09, 16.414], [-9.467, -17.21, 22.626], [-11.323, -18.682, 19.827], [-9.402, -15.945, 19.051], [-11.327, -15.992, 20.995], [-9.467, -13.197, 18.287], [-11.334, -14.454, 16.821], [-9.467, -14.853, 22.67], [-11.322, -11.922, 16.535], [-9.457, -11.693, 22.928], [-11.331, -13.197, 20.257], [-9.452, -10.51, 19.34], [-11.333, -10.491, 21.309], [-9.435, -7.829, 18.286], [-11.34, -9.172, 16.952], [-9.448, -9.327, 22.929], [-11.322, -6.773, 16.446], [-9.427, -6.166, 22.67], [-11.33, -7.751, 20.254], [-9.489, -5.074, 19.052], [-7.572, -10.527, 21.309], [-5.706, -7.821, 18.288], [-7.561, -9.095, 16.535], [-5.696, -9.327, 22.929], [-7.573, -6.564, 16.822], [-5.706, -6.165, 22.67], [-7.57, -7.821, 20.257], [-5.641, -5.073, 19.052], [-7.524, -4.623, 13.808], [-3.766, -2.336, 14.016], [-0.002, -0.047, 13.809], [-7.524, -9.309, 13.838], [-3.762, -6.984, 13.805], [-7.524, -14.031, 13.805], [-3.763, -11.706, 13.838], [-2.504, -4.739, 13.841], [-6.28, -2.335, 13.855], [-2.504, 0.068, 13.841], [-2.566, -9.362, 13.889], [-6.326, -6.978, 13.87], [-10.086, -14.037, 13.87], [-6.328, -11.653, 13.889], [-5.023, -4.742, 13.845], [-1.249, -2.335, 13.858], [-8.784, -16.274, 13.846], [-4.958, -9.361, 13.896], [-8.721, -6.974, 13.878], [-4.96, -14.04, 13.877], [-8.718, -11.654, 13.896], [-7.522, -2.335, 11.577], [-3.761, 0.0, 11.577], [-3.761, -14.01, 11.577], [-7.522, -7.005, 11.577], [-3.761, -4.67, 11.577], [-7.522, -11.675, 11.577], [-3.761, -9.34, 11.577], [-2.518, -2.335, 11.604], [-6.279, 0.0, 11.604], [-6.279, -14.01, 11.604], [-2.518, -7.005, 11.604], [-6.279, -4.67, 11.604], [-10.04, -11.675, 11.604], [-6.279, -9.34, 11.604], [-5.004, -2.335, 11.604], [-1.243, 0.0, 11.604], [-8.765, -14.01, 11.604], [-5.004, -7.005, 11.604], [-1.243, -4.67, 11.604], [-5.004, -11.675, 11.604], [-8.765, -9.34, 11.604], [0.0, 0.0, 9.332], [-7.522, -14.01, 9.332], [-3.761, -11.675, 9.332], [-7.522, -4.67, 9.332], [-3.761, -2.335, 9.332], [-7.522, -9.34, 9.332], [-3.761, -7.005, 9.332], [-6.279, -16.345, 9.302], [-10.04, -14.01, 9.302], [-6.279, -11.675, 9.302], [-2.518, -4.67, 9.302], [-6.279, -2.335, 9.302], [-2.518, -9.34, 9.302], [-6.279, -7.005, 9.302], [-8.765, -16.345, 9.302], [-5.004, -14.01, 9.302], [-8.765, -11.675, 9.302], [-5.004, -4.67, 9.302], [-1.243, -2.335, 9.302], [-5.004, -9.34, 9.302], [-8.765, -7.005, 9.302], [-3.761, -14.01, 7.143], [-7.522, -11.675, 7.143], [-3.761, -9.34, 7.143], [-7.522, -2.335, 7.143], [-3.761, 0.0, 7.143], [-7.522, -7.005, 7.143], [-3.761, -4.67, 7.143], [-6.279, -14.01, 7.007], [-10.04, -11.675, 7.007], [-6.279, -9.34, 7.007], [-2.518, -2.335, 7.007], [-10.04, -16.345, 7.007], [-2.518, -7.005, 7.007], [-6.279, -4.67, 7.007], [-8.765, -14.01, 7.007], [-5.004, -11.675, 7.007], [-8.765, -9.34, 7.007], [-5.004, -2.335, 7.007], [-5.004, -16.345, 7.007], [-5.004, -7.005, 7.007], [-1.243, -4.67, 7.007]]}}, {"contact_thickness": "5 planes", "contact_strains": [0.0301, -0.0351], "area_A2": 122.95, "weight": 0.5, "values": {"electron_barrier_eV": 0.294, "hole_barrier_eV": 0.93, "work_function_of_slab_underside_eV": 4.255, "vacuum_level_change_on_adding_sheet_eV": 0.643, "rigid_work_of_separation_J_per_m2": 1.637, "spacing_between_outer_planes_A": 2.726}, "largest_force_eV_per_A": 0.034, "structure_from_learned_potential": {"cell_A": [[-7.522, 0.0, 0.0], [-3.761, -16.345, 0.0], [0.0, 0.0, 32.226]], "symbols": ["Zr", "Zr", "Se", "Se", "Se", "Se", "Se", "Se", "Zr", "Zr", "Se", "Se", "Se", "Se", "Se", "Se", "Zr", "Zr", "Se", "Se", "Se", "Se", "Se", "Se", "Zr", "Zr", "Se", "Se", "Se", "Se", "Se", "Se", "Zr", "Zr", "Se", "Se", "Se", "Se", "Se", "Se", "Zr", "Zr", "Se", "Se", "Se", "Se", "Se", "Se", "W", "W", "W", "W", "W", "W", "W", "Si", "Si", "Si", "Si", "Si", "Si", "Si", "Si", "Si", "Si", "Si", "Si", "Si", "Si", "W", "W", "W", "W", "W", "W", "W", "Si", "Si", "Si", "Si", "Si", "Si", "Si", "Si", "Si", "Si", "Si", "Si", "Si", "Si", "W", "W", "W", "W", "W", "W", "W", "Si", "Si", "Si", "Si", "Si", "Si", "Si", "Si", "Si", "Si", "Si", "Si", "Si", "Si", "W", "W", "W", "W", "W", "W", "W", "Si", "Si", "Si", "Si", "Si", "Si", "Si", "Si", "Si", "Si", "Si", "Si", "Si", "Si", "W", "W", "W", "W", "W", "W", "W", "Si", "Si", "Si", "Si", "Si", "Si", "Si", "Si", "Si", "Si", "Si", "Si", "Si", "Si"], "positions_A": [[-14.936, -13.662, 23.311], [-13.059, -10.87, 20.566], [-14.914, -12.127, 19.027], [-13.07, -12.551, 25.004], [-14.951, -9.626, 18.778], [-13.052, -9.377, 25.214], [-14.931, -10.879, 22.519], [-13.049, -8.183, 21.614], [-14.928, -8.177, 23.603], [-13.031, -5.478, 20.56], [-14.91, -6.829, 19.199], [-13.043, -7.014, 25.226], [-14.95, -4.439, 18.694], [-13.036, -3.846, 24.99], [-14.926, -5.435, 22.522], [-13.089, -2.756, 21.353], [-11.178, -13.67, 23.354], [-9.272, -10.885, 20.558], [-11.19, -11.928, 18.693], [-9.28, -12.554, 25.004], [-11.154, -9.54, 19.196], [-9.283, -9.377, 25.215], [-11.167, -10.938, 22.52], [-9.287, -8.186, 21.613], [-11.167, -8.205, 23.602], [-9.292, -5.495, 20.566], [-11.189, -6.747, 18.78], [-9.29, -7.014, 25.226], [-11.146, -4.239, 19.036], [-9.306, -3.846, 24.992], [-11.167, -5.496, 22.519], [-9.257, -2.76, 21.355], [-11.17, -2.717, 23.319], [-9.284, -0.015, 20.102], [-11.195, -1.563, 18.678], [-9.311, -1.49, 24.938], [-11.199, 1.508, 18.672], [-9.315, 1.44, 24.904], [-11.17, -0.016, 22.107], [-9.265, 2.736, 21.347], [-7.412, -2.707, 23.367], [-5.556, -0.014, 20.133], [-7.415, -1.493, 18.625], [-5.512, -1.489, 24.936], [-7.419, 1.471, 18.63], [-5.52, 1.437, 24.899], [-7.425, -0.013, 22.134], [-5.568, 2.733, 21.345], [-7.522, -4.64, 16.097], [-3.76, -2.255, 16.117], [0.003, 0.0, 16.29], [-7.521, -9.36, 16.131], [-3.76, -6.984, 16.131], [-7.52, -14.084, 16.117], [-3.76, -11.706, 16.098], [-2.535, -4.66, 16.153], [-6.264, -2.374, 16.129], [-2.498, 0.0, 16.114], [-2.54, -9.336, 16.174], [-6.301, -7.009, 16.175], [-10.024, -13.972, 16.125], [-6.294, -11.682, 16.148], [-4.98, -4.658, 16.146], [-1.25, -2.372, 16.121], [-8.775, -16.343, 16.108], [-4.972, -9.333, 16.17], [-8.734, -7.005, 16.171], [-5.011, -13.971, 16.122], [-8.742, -11.68, 16.143], [-7.522, -2.335, 13.855], [-3.761, 0.0, 13.855], [-3.761, -14.01, 13.855], [-7.522, -7.005, 13.855], [-3.761, -4.67, 13.855], [-7.522, -11.675, 13.855], [-3.761, -9.34, 13.855], [-2.518, -2.335, 13.895], [-6.279, 0.0, 13.895], [-6.279, -14.01, 13.895], [-2.518, -7.005, 13.895], [-6.279, -4.67, 13.895], [-10.04, -11.675, 13.895], [-6.279, -9.34, 13.895], [-5.004, -2.335, 13.895], [-1.243, 0.0, 13.895], [-8.765, -14.01, 13.895], [-5.004, -7.005, 13.895], [-1.243, -4.67, 13.895], [-5.004, -11.675, 13.895], [-8.765, -9.34, 13.895], [0.0, 0.0, 11.615], [-7.522, -14.01, 11.615], [-3.761, -11.675, 11.615], [-7.522, -4.67, 11.615], [-3.761, -2.335, 11.615], [-7.522, -9.34, 11.615], [-3.761, -7.005, 11.615], [-6.279, -16.345, 11.592], [-10.04, -14.01, 11.592], [-6.279, -11.675, 11.592], [-2.518, -4.67, 11.592], [-6.279, -2.335, 11.592], [-2.518, -9.34, 11.592], [-6.279, -7.005, 11.592], [-8.765, -16.345, 11.592], [-5.004, -14.01, 11.592], [-8.765, -11.675, 11.592], [-5.004, -4.67, 11.592], [-1.243, -2.335, 11.592], [-5.004, -9.34, 11.592], [-8.765, -7.005, 11.592], [-3.761, -14.01, 9.366], [-7.522, -11.675, 9.366], [-3.761, -9.34, 9.366], [-7.522, -2.335, 9.366], [-3.761, 0.0, 9.366], [-7.522, -7.005, 9.366], [-3.761, -4.67, 9.366], [-6.279, -14.01, 9.308], [-10.04, -11.675, 9.308], [-6.279, -9.34, 9.308], [-2.518, -2.335, 9.308], [-10.04, -16.345, 9.308], [-2.518, -7.005, 9.308], [-6.279, -4.67, 9.308], [-8.765, -14.01, 9.308], [-5.004, -11.675, 9.308], [-8.765, -9.34, 9.308], [-5.004, -2.335, 9.308], [-5.004, -16.345, 9.308], [-5.004, -7.005, 9.308], [-1.243, -4.67, 9.308], [-3.761, -11.675, 7.155], [-7.522, -9.34, 7.155], [-3.761, -7.005, 7.155], [0.0, 0.0, 7.155], [-7.522, -14.01, 7.155], [-7.522, -4.67, 7.155], [-3.761, -2.335, 7.155], [-6.279, -11.675, 7.0], [-2.518, -9.34, 7.0], [-6.279, -7.005, 7.0], [-6.279, -16.345, 7.0], [-10.04, -14.01, 7.0], [-2.518, -4.67, 7.0], [-6.279, -2.335, 7.0], [-8.765, -11.675, 7.0], [-5.004, -9.34, 7.0], [-8.765, -7.005, 7.0], [-8.765, -16.345, 7.0], [-5.004, -14.01, 7.0], [-5.004, -4.67, 7.0], [-1.243, -2.335, 7.0]]}, "structure_after_dft": {"cell_A": [[-7.522, 0.0, 0.0], [-3.761, -16.345, 0.0], [0.0, 0.0, 32.226]], "symbols": ["Zr", "Zr", "Se", "Se", "Se", "Se", "Se", "Se", "Zr", "Zr", "Se", "Se", "Se", "Se", "Se", "Se", "Zr", "Zr", "Se", "Se", "Se", "Se", "Se", "Se", "Zr", "Zr", "Se", "Se", "Se", "Se", "Se", "Se", "Zr", "Zr", "Se", "Se", "Se", "Se", "Se", "Se", "Zr", "Zr", "Se", "Se", "Se", "Se", "Se", "Se", "W", "W", "W", "W", "W", "W", "W", "Si", "Si", "Si", "Si", "Si", "Si", "Si", "Si", "Si", "Si", "Si", "Si", "Si", "Si", "W", "W", "W", "W", "W", "W", "W", "Si", "Si", "Si", "Si", "Si", "Si", "Si", "Si", "Si", "Si", "Si", "Si", "Si", "Si", "W", "W", "W", "W", "W", "W", "W", "Si", "Si", "Si", "Si", "Si", "Si", "Si", "Si", "Si", "Si", "Si", "Si", "Si", "Si", "W", "W", "W", "W", "W", "W", "W", "Si", "Si", "Si", "Si", "Si", "Si", "Si", "Si", "Si", "Si", "Si", "Si", "Si", "Si", "W", "W", "W", "W", "W", "W", "W", "Si", "Si", "Si", "Si", "Si", "Si", "Si", "Si", "Si", "Si", "Si", "Si", "Si", "Si"], "positions_A": [[-14.961, -13.658, 23.28], [-13.087, -10.854, 20.571], [-14.947, -12.122, 19.11], [-13.101, -12.521, 24.956], [-14.972, -9.595, 18.812], [-13.074, -9.36, 25.212], [-14.954, -10.863, 22.541], [-13.072, -8.176, 21.623], [-14.951, -8.158, 23.594], [-13.055, -5.486, 20.572], [-14.937, -6.841, 19.236], [-13.065, -6.993, 25.212], [-14.971, -4.442, 18.728], [-13.06, -3.835, 24.953], [-14.956, -5.419, 22.537], [-13.126, -2.742, 21.336], [-11.202, -13.67, 23.346], [-9.295, -10.869, 20.573], [-11.21, -11.916, 18.729], [-9.3, -12.522, 24.956], [-11.177, -9.516, 19.235], [-9.305, -9.36, 25.211], [-11.195, -10.936, 22.538], [-9.31, -8.179, 21.623], [-11.19, -8.195, 23.594], [-9.326, -5.502, 20.57], [-11.21, -6.766, 18.813], [-9.314, -6.994, 25.213], [-11.185, -4.234, 19.107], [-9.34, -3.836, 24.954], [-11.193, -5.491, 22.54], [-9.277, -2.744, 21.337], [-11.199, -2.695, 23.279], [-9.312, -0.007, 20.088], [-11.226, -1.6, 18.697], [-9.342, -1.477, 24.913], [-11.227, 1.582, 18.697], [-9.341, 1.466, 24.91], [-11.205, -0.006, 22.109], [-9.278, 2.734, 21.337], [-7.44, -2.683, 23.347], [-5.599, -0.007, 20.106], [-7.455, -1.496, 18.63], [-5.537, -1.477, 24.911], [-7.457, 1.486, 18.636], [-5.538, 1.465, 24.907], [-7.452, -0.005, 22.154], [-5.604, 2.732, 21.337], [-7.52, -4.648, 16.088], [-3.757, -2.291, 16.094], [0.008, 0.003, 16.295], [-7.518, -9.371, 16.125], [-3.757, -6.978, 16.124], [-7.518, -14.057, 16.094], [-3.759, -11.7, 16.089], [-2.561, -4.641, 16.164], [-6.259, -2.409, 16.131], [-2.511, -0.002, 16.147], [-2.563, -9.323, 16.178], [-6.324, -7.026, 16.179], [-10.02, -13.939, 16.129], [-6.322, -11.708, 16.164], [-4.956, -4.647, 16.15], [-1.254, -2.404, 16.121], [-8.759, -16.347, 16.139], [-4.956, -9.322, 16.165], [-8.716, -7.027, 16.166], [-5.015, -13.944, 16.121], [-8.717, -11.702, 16.15], [-7.522, -2.335, 13.856], [-3.761, 0.0, 13.856], [-3.761, -14.01, 13.856], [-7.522, -7.005, 13.856], [-3.761, -4.67, 13.856], [-7.522, -11.675, 13.856], [-3.761, -9.34, 13.856], [-2.518, -2.335, 13.889], [-6.279, 0.0, 13.889], [-6.279, -14.01, 13.889], [-2.518, -7.005, 13.889], [-6.279, -4.67, 13.889], [-10.04, -11.675, 13.889], [-6.279, -9.34, 13.889], [-5.004, -2.335, 13.889], [-1.243, 0.0, 13.889], [-8.765, -14.01, 13.889], [-5.004, -7.005, 13.889], [-1.243, -4.67, 13.889], [-5.004, -11.675, 13.889], [-8.765, -9.34, 13.889], [0.0, 0.0, 11.599], [-7.522, -14.01, 11.599], [-3.761, -11.675, 11.599], [-7.522, -4.67, 11.599], [-3.761, -2.335, 11.599], [-7.522, -9.34, 11.599], [-3.761, -7.005, 11.599], [-6.279, -16.345, 11.595], [-10.04, -14.01, 11.595], [-6.279, -11.675, 11.595], [-2.518, -4.67, 11.595], [-6.279, -2.335, 11.595], [-2.518, -9.34, 11.595], [-6.279, -7.005, 11.595], [-8.765, -16.345, 11.595], [-5.004, -14.01, 11.595], [-8.765, -11.675, 11.595], [-5.004, -4.67, 11.595], [-1.243, -2.335, 11.595], [-5.004, -9.34, 11.595], [-8.765, -7.005, 11.595], [-3.761, -14.01, 9.342], [-7.522, -11.675, 9.342], [-3.761, -9.34, 9.342], [-7.522, -2.335, 9.342], [-3.761, 0.0, 9.342], [-7.522, -7.005, 9.342], [-3.761, -4.67, 9.342], [-6.279, -14.01, 9.31], [-10.04, -11.675, 9.31], [-6.279, -9.34, 9.31], [-2.518, -2.335, 9.31], [-10.04, -16.345, 9.31], [-2.518, -7.005, 9.31], [-6.279, -4.67, 9.31], [-8.765, -14.01, 9.31], [-5.004, -11.675, 9.31], [-8.765, -9.34, 9.31], [-5.004, -2.335, 9.31], [-5.004, -16.345, 9.31], [-5.004, -7.005, 9.31], [-1.243, -4.67, 9.31], [-3.761, -11.675, 7.148], [-7.522, -9.34, 7.148], [-3.761, -7.005, 7.148], [0.0, 0.0, 7.148], [-7.522, -14.01, 7.148], [-7.522, -4.67, 7.148], [-3.761, -2.335, 7.148], [-6.279, -11.675, 7.016], [-2.518, -9.34, 7.016], [-6.279, -7.005, 7.016], [-6.279, -16.345, 7.016], [-10.04, -14.01, 7.016], [-2.518, -4.67, 7.016], [-6.279, -2.335, 7.016], [-8.765, -11.675, 7.016], [-5.004, -9.34, 7.016], [-8.765, -7.005, 7.016], [-8.765, -16.345, 7.016], [-5.004, -14.01, 7.016], [-5.004, -4.67, 7.016], [-1.243, -2.335, 7.016]]}}], "notes_on_the_results": {"notes": ["in the first cell, the atoms of the sheet's lowest plane lie from 2.48 to 3.09 Å over the contact's top plane, and the barriers are means over places that differ by up to 0.04 eV", "in the second cell, the atoms of the sheet's lowest plane lie from 2.49 to 3.09 Å over the contact's top plane, and the barriers are means over places that differ by up to 0.04 eV", "in the slab's own method the sheet's conduction edge lies at +0.03 eV from the Fermi level, so with 0.1 eV of smearing electrons enter that band and hold the Fermi level there; the electron barrier uses HSE06's edge with its spin–orbit shift, which lies at +0.26 eV from that one", "a bond in the sheet has changed by over 10%, so the barriers only say where the free sheet's edges would lie"]}, "run_times": ["starting structure from the learned potential PET-MAD, 2 runs (132 to 153 atoms): 116 to 128 s each on 16 vCPUs (AMD EPYC).", "r²SCAN+rVV10 relaxation in our DFT code, 2 runs (132 to 153 atoms): 718 to 2,261 s each on 60 vCPUs (AMD EPYC).", "r²SCAN+rVV10 single point in our DFT code, 2 runs (132 to 153 atoms): 389 to 401 s each on 60 vCPUs (AMD EPYC, Intel Xeon).", "r²SCAN+rVV10 single points on the whole and its two parts in our DFT code, 2 runs (132 to 153 atoms): 267 to 662 s each on 60 vCPUs (AMD EPYC, Intel Xeon)."]}